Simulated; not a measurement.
{"formula": "MgTe", "space_group": "F-43m", "property": "Bader charges", "method": {"name": "r²SCAN+rVV10, with Bader's analysis of the density", "program": "our DFT code", "known_error": "In our tests on over 100 crystals, our DFT code's and VASP's mean charges of an element differed by 0.01 e in the median, and by about 0.3 e at most, in perchlorates, where our DFT code's match a calculation with all the electrons."}, "notes": ["A Bader charge is not an oxidation state: in a salt it's usually smaller, and in an alloy it also counts how the atoms share the space.", "Our own script averages the atoms' charges, and gives any maximum of the density on a bond between two like atoms of a non-metal or metalloid to those atoms.", "The values leave out spin–orbit coupling.", "The remaining notes are on the crystal's structure and ground state.", "The gap in r²SCAN+rVV10 is typically 20 to 30% too narrow, by our tests.", "With spin–orbit coupling a gap in r²SCAN+rVV10 is usually too narrow, so it needn't be nearer the real one than the gap without."], "structure": {"cell": {"a": 6.441}, "sites": [["Mg", "4a", 0, 0, 0], ["Te", "4c", 0.25, 0.25, 0.25]], "relaxed_in": "r²SCAN+rVV10", "starting_structure": "a calculated one from the Open Quantum Materials Database"}, "values": {"mean_charges_e": {"Mg": 1.61, "Te": -1.61}, "mean_basin_volumes_Å3": {"Mg": 7.6, "Te": 59.2}}, "ground_state": {"method": "r²SCAN+rVV10", "program": "our DFT code", "energy_above_hull_meV_per_atom": 0, "magnetic_order": "none"}, "run_times": {"this_property": ["Our DFT code, r²SCAN+rVV10 single point with Bader charges (2 atoms, 8×8×8 k-mesh): 5 s on 4 vCPUs (Intel Xeon)."]}}